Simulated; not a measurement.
{"formula": "Ba3Au2Zn", "space_group": "P4/mmm", "property": "relaxed structure and formation energy", "method": {"name": "r²SCAN", "program": "dft", "known_error": "On alloys and other crystals with few anions or none in our tests, it missed measured formation enthalpies by 0.05 eV per atom and volumes by 1.5% on average. Its competing phases and elements may have used any of our builds. Put on one zero, their energies agreed within 0.13 meV per atom in nine of ten, but about one magnetic run in fifty ended in another state."}, "notes": ["The values with spin–orbit coupling rest on a further run, with no atom moved. All the others leave it out.", "The hull is built from a list of measured and predicted phases of these elements, in the same method. Most of those were relaxed by a learned potential and then loosely by DFT, which in a few left the potential's cell as it was.", "In our tests the cohesive energies of 22 transition metals missed by 0.4 eV per atom on average, and a compound carries its elements' errors in proportion.", "The states at the Fermi level are averaged over about 0.1 eV.", "A label such as Ba1 counts that element's sites, in the structure's order.", "The formation energy is relative to bcc Ba, fcc Au and hcp Zn."], "values": {"formation_energy_eV_per_atom": -0.553, "energy_above_hull_meV_per_atom": 42, "cohesive_energy_eV_per_atom": 2.96, "band_gap_eV": 0.0, "states_at_fermi_level_per_eV_per_atom": 0.87, "unenhanced_sommerfeld_coefficient_mJ_per_K2_per_mol_of_atoms": 2.05, "density_g_per_cm3": 7.42, "volume_Å3_per_atom": 32.48, "magnetic_order": "none", "formation_energy_with_spin_orbit_eV_per_atom": -0.545, "band_gap_with_spin_orbit_eV": 0.0, "states_at_fermi_level_with_spin_orbit_per_eV_per_atom": 0.83, "dimensions_of_bonding": 3, "is_polar": false, "nearest_neighbours_Å": {"Ba–Au": 3.45, "Ba–Zn": 3.52}, "neighbours": {"Ba1": "8 Au at 3.47 Å and 6 Ba (2 at 3.97 and 4 at 4.01 Å)", "Ba2": "4 Au at 3.45 Å, 4 Zn at 3.52 Å and 5 Ba (1 at 3.97 and 4 at 4.01 Å)", "Au": "8 Ba (4 at 3.45 and 4 at 3.47 Å) [cube]", "Zn": "8 Ba at 3.52 Å"}, "lowest_mixture_of_other_formulas": [{"formula": "Ba3Au2", "space_group": "R-3", "share_of_atoms": 0.667, "formation_energy_eV_per_atom": -0.657, "structure_is_from": "the Materials Project"}, {"formula": "BaZn5", "space_group": "Cmcm", "share_of_atoms": 0.2, "formation_energy_eV_per_atom": -0.26, "structure_is_from": "the Materials Project"}, {"formula": "BaAu", "space_group": "Pnma", "share_of_atoms": 0.133, "formation_energy_eV_per_atom": -0.789, "structure_is_from": "the Materials Project"}], "energy_above_that_mixture_meV_per_atom": 42}, "structure": {"cell": {"a": 4.01, "c": 12.12}, "sites": [["Ba", "1a", 0, 0, 0], ["Ba", "2g", 0, 0, 0.3276], ["Au", "2h", 0.5, 0.5, 0.1655], ["Zn", "1d", 0.5, 0.5, 0.5]], "relaxed_in": "r²SCAN", "before_relaxation": {"source": "a guess, made by putting other elements into a structure that a learned potential had relaxed, and scaling its cell", "space_group": "P4/mmm", "cell": {"a": 4.013, "c": 12.322}, "sites": [["Ba", "1a", 0, 0, 0], ["Ba", "2g", 0, 0, 0.3111], ["Au", "2h", 0.5, 0.5, 0.1584], ["Zn", "1d", 0.5, 0.5, 0.5]]}}, "notes_on_the_results": {"notes": ["DFT reaches this structure both by itself and after a learned potential has taken the relaxation's first steps. No distortion of lower symmetry was looked for, except any that an order of spins or orbitals brings, so the crystal may be unstable against one.", "Another structure of this formula, one from Alexandria in space group Pnma, lies 26 meV per atom below the crystal. That structure has a formation energy of −0.579 eV per atom and 34.8 Å³ per atom, and is listed with 24 atoms in its primitive cell. On its own mesh of k-points, that structure's gap is zero in r²SCAN.", "No lower state came from starting with parallel spins."]}, "run_times": {"relaxation_and_ground_state": ["The learned potential PET-MAD, first guess at the structure, which DFT may not use (6 atoms): 11 s on 4 vCPUs (AMD EPYC).", "r²SCAN single point, 6 runs (6 atoms): from 10 s (144 k-points, light settings) to 21 s (432 k-points) on 4 vCPUs (Intel Xeon), summing to 1.7 min.", "r²SCAN relaxation, 2 runs (6 atoms, 4 steps): 26 s (243 k-points) and 46 s (100 k-points, spin-polarised) on 4 vCPUs (Intel Xeon).", "r²SCAN relaxation, 2 runs (6 atoms, 243 k-points, spin-polarised, 4 steps): 9 to 15 s each on 16 vCPUs.", "r²SCAN single point with band energies (6 atoms, 256 k-points, bands at 115 k-points): 27 s on 4 vCPUs (Intel Xeon).", "r²SCAN single point with density of states (6 atoms, 147 k-points, 1,176-point k-mesh for the density of states): 20 s on 4 vCPUs (Intel Xeon).", "r²SCAN+SOC single point with density of states (6 atoms, 147 k-points, 1,176-point k-mesh for the density of states): 25 s on 16 vCPUs (Intel Xeon).", "Together these used 29 vCPU-minutes."]}}